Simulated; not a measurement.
{"fragment": "SiI", "formula": "SiI", "face": "Cu(111)", "about": "Part of a network of reactions for the thermal atomic layer deposition of Cu on itself. The slab was cut from the crystal at rev-vdW-DF2's lattice (a = 3.608 Å), and is 6.2 Å thick, with its lowest 50% of atoms held. In rev-vdW-DF2's tests of this slab with Cl, CO and an adatom, a finer k-mesh than the energies' moved an energy of adsorption by up to 0.02 eV (1.4%), a wider cell (where the site was the same) by 0.03 eV (2.2%), and more held layers by 0.04 eV (3.0%), where the percentages are of those energies' mean size.", "method": "Plane-wave PAW DFT. rev-vdW-DF2 made the structures and vibrations, from starts that learned potentials proposed, and r²SCAN+rVV10, optB88-vdW and RPBE are single points on those structures. optB88-vdW is close kin to rev-vdW-DF2, so their agreement shows little, and RPBE has no dispersion, so it binds large fragments too weakly. A star marks what is adsorbed. Each fragment is alone in its cell on a clean face, where a film that grows is crowded and rough. Energies are electronic, with no zero-point energy unless they say so. The slab is Cu64, with its lowest 32 atoms held, in a cell of 0.90 nm² by 22.5 Å, with a dipole correction. Its k-mesh is 2×2 shifted for structures and 4×4 shifted for energies, which are extrapolated from a Gaussian smearing of 0.2 eV. Each energy had a search for lower electronic states. rev-vdW-DF2's also tested for a magnet, and the other methods have spin only where it found one. Free molecules and solids were relaxed in rev-vdW-DF2 too, in cells and meshes of their own, and each method has one cutoff for them and the slab. Atoms count as bonded within 1.22 times the sum of their covalent radii plus 0.1 Å, and hollows of different stacking aren't told apart. Wavenumbers are with the slab held still, so by the reduced mass the stretch of a bond to one of its atoms is too low, by up to about half where that atom is much the lighter.", "search": "The learned potential PET-MAD relaxed 40 starts, which were made by docking it at random sites. It then tried 16 changes to the lowest. Another learned potential relaxed 48 more starts. DFT relaxed 3 of the proposed structures.", "known_errors": ["Against 9 binding energies of H, O and small molecules on Ru, Rh and Ir, derived from measurements, the mean absolute error was 0.33 eV (29% of the mean size) in rev-vdW-DF2, 0.49 (43%) in r²SCAN+rVV10, 0.33 (29%) in optB88-vdW and 0.29 (25%) in RPBE. In rev-vdW-DF2, all of them were too strong. RPBE's error is mostly that of NH₃ and two alkanes, which it binds too weakly or not at all. In rev-vdW-DF2, 7 differences between them of over 0.2 eV (0.61 on average) were 25% off, and 100% had the right sign. So rev-vdW-DF2 missed our pass mark (0.2 eV and 25%, with differences under 50% off and 85% right in sign). Trends between faces are barely tested. No measured case had a halogen, a precursor or a large ligand, or was on Mo or a compound.", "A random 75 early fragments were searched again, about three times as hard and from another seed. In rev-vdW-DF2 that found a state over 0.1 eV lower (3% of a mean formation energy) in 6 of them, by at most 0.8 eV. The larger ones among them had had about 50 to 65 starts on PET-MAD, where later ones have 112."], "first_starts_that_became_something_else_on_PET-MAD": {"I* + Si*": 29}, "formation_energy_eV": {"reaction": "SiH4(g) + HI(g) → SiI* + 2.5 H2(g)", "rev-vdW-DF2": -1.11, "r²SCAN+rVV10": -1.25, "optB88-vdW": -1.05, "RPBE": -0.61, "range": "0.64 eV, 64% of their mean size (0.20 eV without RPBE)", "signs": "agree"}, "in_rev-vdW-DF2": {"bonded": "Si to 3 Cu", "bonds_to_the_slab_Å": {"Si1–Cu(s)": [2.27, 2.27, 2.27]}, "own_bonds_Å": {"Si1–I2": 2.46}, "bader_charge_e": 0.22, "bader_charges_e": {"Si1": 0.63, "I2": -0.42}, "work_function_eV": {"clean": 5.02, "with_it": 4.93}, "d_band_centre_of_the_bonded_atoms_when_clean_eV": -2.44, "largest_move_of_a_slab_atom_Å": 0.09, "wavenumbers_cm-1": "17 18 101 169 173 449", "poses_and_their_eV_above_it_on_the_structures_mesh": [["Si to 3 Cu", 0.0], ["Si to 3 Cu", 0.03]], "structure_Å": "Si1 0.00 0.00 1.66; I2 0.00 0.00 4.12; Cu(s) -0.01 -1.56 0.01; Cu(s) -1.35 0.78 0.01; Cu(s) 1.34 0.79 0.01"}, "run_times": ["a search for a fragment's poses with the learned potential PET-MAD (66 atoms): 123 s on 16 vCPUs (AMD EPYC).", "relaxations with a learned potential, and not DFT (66 atoms): 10 s on one shared H100.", "rev-vdW-DF2 relaxation of a slab, 4 runs (64 to 66 atoms): 33 to 176 s each on 16 vCPUs (AMD EPYC, Intel Xeon).", "rev-vdW-DF2 single point on a slab, with a search for lower electronic states, 3 runs (64 to 66 atoms): 61 to 339 s each on 16 vCPUs (AMD EPYC, Intel Xeon).", "r²SCAN+rVV10 single point on a slab, with a search for lower electronic states, 2 runs (64 to 66 atoms): 156 to 195 s each on 16 vCPUs (AMD EPYC).", "optB88-vdW single point on a slab, with a search for lower electronic states, 2 runs (64 to 66 atoms): 51 to 74 s each on 16 vCPUs (AMD EPYC).", "RPBE single point on a slab, with a search for lower electronic states, 2 runs (64 to 66 atoms): 42 to 65 s each on 16 vCPUs (AMD EPYC).", "rev-vdW-DF2 force constants of an adsorbate by finite differences in the DFT code (66 atoms): 270 s on 16 vCPUs (Intel Xeon)."]}